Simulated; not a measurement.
{"formula": "Ca4In3Ge4", "space_group": "C2/m", "property": "orbital make-up of the electronic states", "method": {"name": "r²SCAN, with Löwdin's projections of the states", "program": "our DFT code", "known_error": "In our tests on 61 crystals, our DFT code and VASP agreed within 0.05 eV on a centre and 1 point on a share nine times in ten, but another choice of orbitals often changes a share by 10 to 60% of itself, and typically moves a centre by 0.1 eV, or by 0.3 for an early metal's d and 0.7 for a metal's p."}, "notes": ["Our DFT code projects the states on free atoms' orbitals, made orthogonal by Löwdin's method, and our own script averages over energy, so counts and shares are approximate.", "A shell's centre is the mean energy of the middle 80% of its filled states, over all its element's atoms, and its marks are the means around their 10% and 90% points. Its count includes its share of the bonds, so a formally empty shell has one too.", "Energies are from the Fermi level, and states are counted down to −17 eV. A shell may have gaps between its marks, so its centre is a mean and needn't be a level. Weight in a distant band can pull a mark far out, and the centre too.", "Densities of states are of both spins, and are converged to about 5%, except beside narrow peaks and in dips. Those at the Fermi level are averaged over about 0.1 eV, so beside a steep edge they take in its tail.", "The rest of the states lies in shells that aren't named, such as most elements' outer s, or in no orbital, as between the atoms. Most metals' empty p shells aren't projected on, so their neighbours' counts and shares take in part of that weight.", "The empty d shell of Ca is projected on for the shares, and not for the counts.", "The d shell of Ca is wide enough to take in part of the neighbours' states, so its weight at the Fermi level can be too high.", "These states are calculated without spin–orbit coupling, which would split In 5p."], "values": {"filled_shells": {"In 5s": {"electrons_per_atom": 1.3, "centre_eV": -5.84, "lower_mark_eV": -9.8, "upper_mark_eV": -1.6}, "In 5p": {"electrons_per_atom": 2.2, "centre_eV": -3.66, "lower_mark_eV": -9.3, "upper_mark_eV": -1.0}, "Ge 4s": {"electrons_per_atom": 1.5, "centre_eV": -8.57, "lower_mark_eV": -10.5, "upper_mark_eV": -3.7}, "Ge 4p": {"electrons_per_atom": 3.4, "centre_eV": -2.76, "lower_mark_eV": -6.1, "upper_mark_eV": -1.0}}, "states_at_the_fermi_level_per_eV_per_atom": 0.26, "mean_states_per_eV_per_atom_in_ranges_from_the_fermi_level": {"−1.5 to 0 eV": 0.33, "−0.3 to 0 eV": 0.23, "0 to 0.3 eV": 0.27, "0 to 1.5 eV": 0.48}, "shares_at_the_fermi_level_percent": {"Ca 3d": 29, "Ge 4p": 23, "In 5p": 19, "In 5s": 16, "Ge 4s": 6, "the rest": 7}, "states_at_the_fermi_level_per_eV_per_atom_of_its_element": {"Ca 3d": 0.21, "In 5s": 0.15, "In 5p": 0.19, "Ge 4s": 0.045, "Ge 4p": 0.16}}, "structure": {"cell": {"a": 16.982, "b": 4.452, "c": 7.438, "beta": 107.29}, "sites": [["Ca", "4i", 0.3527, 0, 0.0809], ["Ca", "4i", 0.4262, 0, 0.6373], ["In", "2a", 0, 0, 0], ["In", "4i", 0.2126, 0, 0.6229], ["Ge", "4i", 0.0549, 0, 0.6584], ["Ge", "4i", 0.189, 0, 0.2245]], "relaxed_in": "r²SCAN", "starting_structure": "a calculated one, made by putting other elements into a structure from the Materials Project or the Crystallography Open Database and relaxing it with the learned potential PET-OMat"}, "ground_state": {"method": "r²SCAN", "program": "our DFT code", "energy_above_hull_meV_per_atom": 24, "magnetic_order": "none"}, "notes_on_the_results": {"notes": ["Within 1.5 eV of the Fermi level the density of states, per eV and atom and averaged over about 0.1 eV, is highest (0.62) at +1.20 eV. Within 1.5 eV of the Fermi level it is lowest (0.22) at −0.20 eV."]}, "run_times": {"this_property": ["Our DFT code, r²SCAN single point with density of states, 2 runs (11 atoms, 320 k-points, 2,250-point k-mesh for the density of states): 82 s to 1.9 min each on 16 vCPUs.", "Of these, the runs added for the analysis of the shells (methods run: r²SCAN) used 31 vCPU-minutes.", "Of these, the runs added for the analysis of the Fermi level (methods run: r²SCAN) used 22 vCPU-minutes.", "A calculation may also rest on runs that weren't added for it."]}}